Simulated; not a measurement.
{"formula": "CaPd3P", "space_group": "Aea2", "property": "Seebeck coefficient against doping and temperature", "of": {"carriers": "holes"}, "method": {"name": "Boltzmann equation at a constant relaxation time, on HSE06's bands with spin–orbit coupling, as our own script fitted them to its levels and r²SCAN's", "program": "The DFT code and BoltzTraP2 26.3.1", "known_error": "In our tests on five undoped semimetals at 300 K, it had the wrong sign in two, and missed the measured coefficients by 8 to 79 μV/K, while it gave another, Fe₂VAl, a false gap of about 1 eV. In later tests with the DFT code on ScAs and WSi₂, whose bands overlap by over 1 eV, it had the right signs, and missed their small coefficients by up to 7 μV/K. Our only test on a doped crystal whose bands overlap by over 0.1 eV in r²SCAN was Cu₃SbSe₄, which is really a semiconductor, and there it missed measured coefficients by up to 370 μV/K."}, "notes": ["Each mass is that of one parabolic band with as many holes and the same conductivity or Seebeck coefficient. Those are of the holes alone, and count the undoped crystal's own among them.", "The values without an axis are for grains of all orientations side by side.", "While one sign of carrier conducts, the coefficient depends on how the relaxation time changes with energy, and not on its length. The second set of values has scattering in proportion to the density of states, which in doped crystals missed measurements by more, nearly always falling short, and sometimes had the wrong sign. Among undoped semimetals it had the measured sign in CoSi, NbP, NbAs, TaAs and ScAs, but on r²SCAN's bands not in Fe₂VAl.", "Doping only moves the Fermi level in the static crystal's bands, which is crude at 10²¹ per cm³. Phonon drag and polarons are left out, and whether the crystal can be so doped or so heated isn't calculated."], "caution": "Some of these results are doubtful; see the notes after them.", "values": {"seebeck_coefficient_microvolt_per_K": null}, "structure": {"cell": {"a": 8.895, "b": 9.136, "c": 8.773}, "sites": [["Ca", "4a", 0, 0, 0], ["Ca", "4a", 0, 0, 0.449], ["Pd", "8b", 0.0434, 0.219, 0.7096], ["Pd", "8b", 0.2161, 0.2524, 0.9809], ["Pd", "8b", 0.2221, 0.4497, 0.2298], ["P", "8b", 0.1946, 0.1865, 0.2399]], "relaxed_in": "r²SCAN", "starting_structure": "a calculated one from the Open Quantum Materials Database"}, "ground_state": {"method": "r²SCAN", "program": "dft", "energy_above_hull_meV_per_atom": 0, "magnetic_order": "none"}, "notes_on_the_results": {"notes": ["The interpolation misses further points by about 15 meV, which is more than our check allows. So the figures are only a guide, and aren't counted as this crystal's values.", "The bands are r²SCAN's, corrected by a fit to HSE06's own levels at 61 k-points. Near the edges the fit misses a point that is left out of it by about 26 meV, on average.", "The bands have an overlap of 0.91 eV, against an overlap of 0.77 eV in r²SCAN with spin–orbit coupling. A narrow gap or an overlap can change much with the method, and these results with it. HSE06 was made self-consistent on a thin k-mesh, which can widen a narrow gap by about 0.05 eV.", "Within 0.3 eV of their top, the valence bands have maxima at a point near k = (0.33, 0.97, 0) (2 valleys, in one spin–orbit branch) and at a point near k = (0.33, 0.98, 0.02) (2 valleys, in one spin–orbit branch, 0.04 eV lower). Here k is in the reciprocal axes of the conventional cell. Valleys with a barrier of under 15 meV between them count as one. Where the coupling parts the spins, a valley that is named for a point may lie beside it.", "BoltzTraP2 interpolated the bands from 665 k-points that symmetry leaves distinct, and misses further points in and around the overlap by about 15 meV.", "If the real crystal has a gap, even HSE06 may leave it too narrow or closed, since the structure was relaxed without one, which can move the bonds that set it.", "The undoped crystal's own electrons and holes change the coefficient by 10 μV/K or more up to 10²¹ per cm³ at 300 K, up to 10²¹ at 600 K and up to 10²¹ at 900 K, and the second set's often at heavier doping and lower temperature too. Those values, of which some even have their sign reversed, hang on the overlap, and on giving electrons and holes the same relaxation time.", "The undoped values hang on the overlap, and the coefficient above all on the assumption that electrons and holes have the same relaxation time. At 300 and 600 K the two sets disagree even in its sign, so the bands alone don't settle it.", "No doping that was calculated gives the coefficient the carriers' own sign, so they have no power factor."]}, "run_times": {"this_property": ["r²SCAN+SOC single point with band energies, 19 runs (20 atoms, 150 k-points): from 2.0 min (bands at 7 k-points) to 4.4 min (bands at 54 k-points) on 16 vCPUs (Intel Xeon), summing to 54 min.", "Gaussian-process model of a hybrid's correction to the bands, 5 runs: 2 to 4 s each on 4 vCPUs (AMD EPYC), summing to 14 s.", "HSE06+SOC single point with band energies, 9 runs (20 atoms, 16 k-points, bands at 6 k-points, light settings): 3.2 to 9.8 min each on 32 vCPUs (Intel Xeon), summing to 48 min.", "BoltzTraP2, band interpolation and Boltzmann transport (20 atoms, 30 bands, 665 irreducible k-points): 15 s on 4 vCPUs (AMD EPYC).", "BoltzTraP2, band interpolation and search for valleys (20 atoms, 30 bands, 665 irreducible k-points): 10 s on 4 vCPUs (AMD EPYC).", "Together these used 40 vCPU-hours."]}}